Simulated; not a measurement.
{"formula": "Nb3Ir", "space_group": "Pm-3n", "property": "sound speeds, the Debye temperature, and rough estimates of the thermal conductivity", "method": {"name": "Christoffel's equation for sound, starting from the crystal as relaxed in vdW-DF-cx", "program": "VASP 6.6.1", "run_in": "vdW-DF-cx", "by_quantity": ["Debye temperature, longitudinal speed of sound, transverse speed of sound: vdW-DF-cx, from the elastic constants"], "in_general": "The elastic constants, from strained cells in the ground state's own method, give the speeds and the Debye temperature. Cahill's model gives the conductivity of a glass, and Slack's formula a rough one for the crystal, with no scattering calculated and the anharmonicity guessed from Poisson's ratio. In our test on 51 measured crystals, with r²SCAN's elastic constants, Slack's was typically off by a factor of 2.6, either way. The ground state's own program gives the stresses. Our own scripts fit the elastic constants to them, and apply the published formulas."}, "structure": {"cell": {"a": 5.119}, "sites": [["Nb", "6c", 0.25, 0, 0.5], ["Ir", "2a", 0, 0, 0]], "relaxed_in": "vdW-DF-cx", "starting_structure": "a measured one from the Crystallography Open Database"}, "values": {"longitudinal_sound_speed_of_a_polycrystal_in_km/s": 5.72, "shear_sound_speed_of_a_polycrystal_in_km/s": 3.04, "Debye_mean_of_the_sound_speeds_in_km/s": 3.36, "highest_sound_speed_in_any_direction_in_km/s": 6.24, "lowest_sound_speed_in_any_direction_in_km/s": 2.64, "acoustic_impedance_of_a_polycrystal_in_MRayl": 66.7, "Debye_temperature_from_the_elastic_constants_in_K": 390, "least_lattice_thermal_conductivity_at_300_K_by_Cahill's_model_in_W/(m_K)": 0.89, "lattice_thermal_conductivity_at_300_K_by_Slack's_formula_in_W/(m_K)": null}, "notes_on_the_results": {"notes": ["Sound, from the elastic constants by VASP's vdW-DF-cx: in a polycrystal 5.72 km/s lengthwise and 3.04 in shear, from a bulk modulus of 238 GPa, a shear modulus of 107 GPa and a density of 11.66 g/cm³. Its acoustic impedance is 66.7 MRayl.", "The three waves' speeds in km/s are 6.24, 2.64 and 2.64 along a. Over all directions they range from 2.64 to 6.24.", "Debye temperature: 390 K, from a mean speed of 3.36 km/s, which is over the single crystal's directions and weights the slowest waves most.", "Cahill's model gives 0.89 W/(m K) at 300 K for the conductivity that its lattice would have as a glass, which is roughly the least that it could have.", "In vdW-DF-cx it is a metal, whose electrons carry and scatter heat, so Slack's estimate is left out."]}, "run_times": {"this_calculation": ["The learned potential PET-OMat, finite-difference Hessian to precondition DFT's relaxation, 2 runs (8 atoms): 8 s each on 4 vCPUs (Intel Xeon).", "VASP, vdW-DF-cx relaxation in a fixed cell for the elastic constants, 2 runs (8 atoms, 13×13×13 k-mesh, 3 steps): 17 to 21 min each on 16 vCPUs (AMD EPYC).", "Together these used 10 vCPU-hours."]}}